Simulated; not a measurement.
{"formula": "GeSi", "crystal": "ordered SiGe", "space_group": "F-43m", "property": "how much a point defect lowers the lattice thermal conductivity", "of": {"defect": "Ir on Ge's site", "site": "4a (0, 0, 0)", "charge": 0, "unpaired_electrons": 1, "guest's_distance_from_that_site_in_r²SCAN_Å": 0.08, "masses_amu": {"Ir": 192.2, "Ge": 72.6}, "1e20_per_cm3_as_percent_of_the_atoms": 0.21}, "series": ["Defects on Ge's site in ordered SiGe, at a charge of 0, as scatterers of heat", "Ir on Ge's site in ordered SiGe, at each charge, as a scatterer of heat", "Ir on Ge's site in different crystals, at a charge of 0, as a scatterer of heat"], "method": {"programs": "VASP 6.6.1 for the forces, phono3py 4.13 for three-phonon scattering and the Boltzmann equation, FourPhonon 1.3 for four-phonon scattering, and our own scripts for the sum over the three lowest branches, isotope scattering (by Tamura's formula), relaxations, force constants and T-matrix", "steps": ["The defect's spin and starting structure were taken from a separate search of ours in VASP, among several structures. By that search's energies in r²SCAN, set against HSE06's band edges, this is its stable charge for Fermi levels from 0.35 to 0.79 eV above the valence-band top, in a gap of 1.09 eV.", "It was relaxed in r²SCAN in supercells of 64 and 216 sites, and from r²SCAN's structure in HSE06 and in PBEsol in 64, each at that method's own lattice constants, with its spin held. Since one k-point can distort a defect in the small supercell, r²SCAN relaxed it there with 4 symmetric ones, and the force that one alone then leaves was taken out of the other two methods' relaxations. Its distances and stretching constants are given for the large supercell in r²SCAN, and for the small one in the other two. ", "In each of those, force constants were calculated for the guest and its first neighbours, and for any far-moved or spin-bearing atoms and their neighbours, by moves of ±0.02 Å, with symmetry used for equivalent atoms. In r²SCAN's small supercell that was done for the nearest 17 atoms, out to about the second neighbours, and every method takes the outer ones' part from there. HSE06 and PBEsol take the change from the small supercell to the large one from r²SCAN. Further out, to about 11 Å, the change in the force constants comes from the defect's strain and the pure crystal's third-order constants.", "Each phonon's rate of scattering is the T-matrix's, which holds to all orders for one defect in an endless crystal (after Mingo and others, 2010). It's averaged over the defect's orientations, multiplied by the concentration, and added to the phonon's other rates. A rate that is given for a frequency is a weighted mean over the phonons within about 12% of it, each scaled to it as the fourth power (or within about 20% and as the square, for the pure crystal's). So near a sharp resonance it can be far from the rate at that very frequency. Mass and bonds interfere, so their separate parts don't add up to the whole. A resonance here is a frequency at which one scattering channel's phase shift rises through an odd multiple of π/2, where that channel scatters as strongly as it can. It may be sharp or very broad, and is counted only if the shift goes on by at least 0.1π before it falls back. The shifts are found with the crystal's spectrum smoothed over about 0.2% of its highest frequency, so a resonance that needs a sharper feature of that spectrum, such as a flat band's edge, isn't counted. In 200 tests on coarser grids of frequencies and wavevectors, 96% gave the same result within 3%. In the others the lowest resonance moved by up to 60%, or was found on only one grid.", "The pure crystal was relaxed in each method, at 0 K and with no thermal expansion. HSE06's was relaxed in r²SCAN with the hybrid's change in the forces and stress added, as found in a supercell of 64 atoms.", "Its harmonic force constants come from moving each atom by ±0.02 Å, in r²SCAN in a supercell of 216 atoms. HSE06's and PBEsol's are those, plus the method's own difference from r²SCAN in 64 atoms. Each supercell has one k-point, away from Γ, and a cutoff of 420 eV. The host's Ge has its d shell in the PAW core. The dipoles' long-range part has VASP's Born charges in PBEsol, and the electronic permittivity in r²SCAN from our DFT code.", "Its third- and fourth-order constants were fitted to the forces in small, randomly shaken supercells, in r²SCAN and in PBEsol. HSE06 has no fit of its own. It takes r²SCAN's, with the third order multiplied by 1.01, the ratio of the two methods' cubic forces in one shaken supercell.", "The conductivity is the lattice's alone, with three-phonon, four-phonon and natural isotope scattering, and is a mean over directions unless one is named. Relaxation times were summed over a mesh of 29,791 wavevectors, except in the three lowest branches, which our own script summed over 6,000 distinct ones that crowd towards Γ. There the three- and four-phonon rates are interpolated, with the three-phonon ones near Γ calculated on meshes two and four times as fine. For longer waves than were calculated, both are taken to fall as the square of the frequency. What the full solution of the Boltzmann equation adds to the relaxation times' result was taken from a mesh of 9,261 wavevectors, and the tunnelling between branches was added."], "known_error": "This method missed our pass mark against measurements at 300 K. For 11 impurities that give few free carriers, r²SCAN's added thermal resistivity is typically off by a factor of 1.6, either way, where the mark was 1.5. The worst three are off by 2.5 to 3, and the conductivity itself typically by 22%. Of 21 pairs of their samples that differ clearly, 15 are in the right order. A twelfth impurity gave no result. The change in the force constants is cut off beyond the nearest atoms, in every method alike. Against r²SCAN's own forces for a frozen sound wave, on ten dopants, that put the bonds' part of the scattering off by about 10% in the middle of the acoustic band, and by a typical factor of 1.5 (2.7 at worst) at the lowest frequencies tested, either way. Against published calculations of 12 defects, r²SCAN's added resistivity is within 40% for nine. For three shallow dopants it's about two to four times smaller than theirs, which we haven't explained."}, "results": {"r²SCAN": {"mean_conductivity_at_300_K_W_per_m_K": {"pure": 128, "1e17 per cm³": 125, "1e18 per cm³": 111, "1e19 per cm³": 74.8, "1e20 per cm³": 33.7, "1e21 per cm³": 11.6}, "defects_per_cm3_that_lower_it_by": {"a tenth": 6.4e+17, "half": 1.8e+19}, "with_1e20_defects_per_cm3": {"fall_at_300_K_percent": 74, "added_thermal_resistivity_at_300_K_m_K_per_kW": 22, "conductivity_at_300_K_with_part_of_the_scattering_W_per_m_K": {"the change of mass alone": 49.1, "the change of the bonds alone": 42.1}, "other_conductivities_W_per_m_K": {"at 200 K": {"pure": 194, "with_defects": 45.6}, "at 400 K": {"pure": 95.0, "with_defects": 28.0}, "at 600 K": {"pure": 61.1, "with_defects": 21.6}, "with boundaries that limit free paths to 20 nm, at 300 K": {"pure": 10.5, "with_defects": 7.21}, "with boundaries that limit free paths to 100 nm, at 300 K": {"pure": 29.5, "with_defects": 13.3}, "with boundaries that limit free paths to 1000 nm, at 300 K": {"pure": 73.1, "with_defects": 19.6}}, "below_which_half_of_the_heat_is_carried_by_relaxation_times_at_300_K": {"frequency_THz": {"pure": 2.1}, "free_path_nm": {"pure": 780}}, "mean_scattering_rates_of_phonons_at_300_K_per_ns": {"0.5 THz": {"by_the_defects": 0.14, "by_their_mass_alone": 0.028, "by_their_bonds_alone": 0.11, "in_the_pure_crystal": 0.74}, "1 THz": {"by_the_defects": 3.5, "by_their_mass_alone": 0.59, "by_their_bonds_alone": 2.4, "in_the_pure_crystal": 1.9}, "1.5 THz": {"by_the_defects": 77, "by_their_mass_alone": 5.6, "by_their_bonds_alone": 28, "in_the_pure_crystal": 2.6}, "2 THz": {"by_the_defects": 200, "by_their_mass_alone": 71, "by_their_bonds_alone": 200, "in_the_pure_crystal": 4.0}, "3 THz": {"by_the_defects": 85, "by_their_mass_alone": 56, "by_their_bonds_alone": 56, "in_the_pure_crystal": 22}, "4 THz": {"by_the_defects": 68, "by_their_mass_alone": 37, "by_their_bonds_alone": 53, "in_the_pure_crystal": 33}}}, "lowest_resonance": {"frequency_THz": 1.8}, "the_guest's_neighbours": [{"to": "3 Si", "distance_Å": 2.31, "stretching_constant_eV_per_Å2": 10.9}, {"to": "1 Si", "distance_Å": 2.33, "stretching_constant_eV_per_Å2": 10.2}], "Ge's_neighbours_in_the_pure_crystal": [{"to": "4 Si", "distance_Å": 2.4, "stretching_constant_eV_per_Å2": 7.3}], "principal_stiffnesses_against_moving_that_atom_alone_eV_per_Å2": {"Ir": [17.7, 17.7, 20.2], "Ge in the pure crystal": [12.7, 12.7, 12.7]}}, "HSE06": {"no_result": "By the symmetry of its structure in HSE06, some of the guest's principal stiffnesses should be equal, but they came out 14% apart. So the force constants that HSE06 takes from r²SCAN don't fit that structure, and no values are given."}, "PBEsol": {"mean_conductivity_at_300_K_W_per_m_K": {"pure": 107, "1e17 per cm³": 106, "1e18 per cm³": 95.1, "1e19 per cm³": 67.3, "1e20 per cm³": 32.5, "1e21 per cm³": 11.7}, "defects_per_cm3_that_lower_it_by": {"a tenth": 8.3e+17, "half": 2.4e+19}, "with_1e20_defects_per_cm3": {"fall_at_300_K_percent": 70, "added_thermal_resistivity_at_300_K_m_K_per_kW": 21, "conductivity_at_300_K_with_part_of_the_scattering_W_per_m_K": {"the change of mass alone": 45.9, "the change of the bonds alone": 40.0}, "other_conductivities_W_per_m_K": {"at 200 K": {"pure": 168, "with_defects": 44.6}, "at 400 K": {"pure": 77.5, "with_defects": 26.5}, "at 600 K": {"pure": 48.1, "with_defects": 19.9}, "with boundaries that limit free paths to 20 nm, at 300 K": {"pure": 9.7, "with_defects": 6.68}, "with boundaries that limit free paths to 100 nm, at 300 K": {"pure": 26.1, "with_defects": 12.2}, "with boundaries that limit free paths to 1000 nm, at 300 K": {"pure": 61.0, "with_defects": 18.4}}, "below_which_half_of_the_heat_is_carried_by_relaxation_times_at_300_K": {"frequency_THz": {"pure": 1.9}, "free_path_nm": {"pure": 840}}, "mean_scattering_rates_of_phonons_at_300_K_per_ns": {"0.5 THz": {"by_the_defects": 0.16, "by_their_mass_alone": 0.035, "by_their_bonds_alone": 0.12, "in_the_pure_crystal": 0.9}, "1 THz": {"by_the_defects": 4.1, "by_their_mass_alone": 0.8, "by_their_bonds_alone": 2.7, "in_the_pure_crystal": 2.1}, "1.5 THz": {"by_the_defects": 110, "by_their_mass_alone": 9.5, "by_their_bonds_alone": 37, "in_the_pure_crystal": 2.7}, "2 THz": {"by_the_defects": 160, "by_their_mass_alone": 140, "by_their_bonds_alone": 140, "in_the_pure_crystal": 7.5}, "3 THz": {"by_the_defects": 74, "by_their_mass_alone": 32, "by_their_bonds_alone": 63, "in_the_pure_crystal": 34}, "4 THz": {"by_the_defects": 67, "by_their_mass_alone": 33, "by_their_bonds_alone": 57, "in_the_pure_crystal": 35}}}, "lowest_resonance": {"frequency_THz": 1.7}, "the_guest's_neighbours": [{"to": "1 Si", "distance_Å": 2.29, "stretching_constant_eV_per_Å2": 11.8}, {"to": "3 Si", "distance_Å": 2.3, "stretching_constant_eV_per_Å2": 10.7}], "Ge's_neighbours_in_the_pure_crystal": [{"to": "4 Si", "distance_Å": 2.41, "stretching_constant_eV_per_Å2": 7.2}], "principal_stiffnesses_against_moving_that_atom_alone_eV_per_Å2": {"Ir": [17.8, 17.8, 20.1], "Ge in the pure crystal": [12.0, 12.0, 12.0]}}}, "agreement": "At 300 K, 1e20 of these defects per cm³ lower the mean conductivity by 74% in r²SCAN and 70% in PBEsol. So the methods agree closely on the added resistivity, whose largest value is 1.02 times the smallest. Beside that of the Ge that it replaces, the guest's mean stiffness is 46% higher in r²SCAN and 55% higher in PBEsol. In r²SCAN and PBEsol the changes of mass and of the bonds scatter about equally. The lowest resonance is at 1.8 THz in r²SCAN and 1.7 THz in PBEsol.", "structure": {"host": {"cell_in_Å": {"r²SCAN": {"a": 5.553}, "HSE06": {"a": 5.546}, "PBEsol": {"a": 5.56}}, "sites_in_r²SCAN": [["Ge", "4a", 0.0, 0.0, 0.0], ["Si", "4c", 0.25, 0.25, 0.25]], "starting_structure": "a calculated one from the Materials Project"}, "the_guest's_place_in_r²SCAN_as_fractions_of_the_cell": [0.991, 0.991, 0.009], "nearby_atoms_in_r²SCAN_in_Å_from_the_guest_with_x_along_a_and_y_in_the_plane_of_a_and_b": [["Ir", 0.0, 0.0, 0.0], ["Si", 1.38, 1.38, 1.22], ["Si", -1.22, 1.38, -1.38], ["Si", 1.38, -1.22, -1.38], ["Si", -1.35, -1.35, 1.35], ["Ge", -2.74, -2.74, -0.04], ["Ge", -2.69, 0.04, -2.79], ["Ge", 2.79, 0.04, 2.69], ["Ge", 0.04, -2.74, 2.74], ["Ge", 2.79, -2.69, -0.04], ["Ge", 0.04, -2.69, -2.79], ["Ge", -2.69, 2.79, -0.04], ["Ge", -2.74, 0.04, 2.74], ["Ge", 0.04, 2.79, 2.69], ["Ge", 2.83, 2.83, -0.06], ["Ge", 0.06, 2.83, -2.83], ["Ge", 2.83, 0.06, -2.83]]}, "notes": {"on all the methods": ["These values are for this defect alone, spread at random, with no clusters or precipitates. The higher concentrations may be far more than the crystal can dissolve.", "Scattering by the defect's spin, or by its hopping between equivalent distortions, is left out.", "Spin–orbit coupling is left out.", "In r²SCAN, the added resistivity at 1e20 per cm³ changes by 1.7% without the finest mesh of wavevectors, by relaxation times, and by 2.5% if the second neighbours' own force constants come from the strain alone.", "In the small supercell, one k-point leaves a force of up to 0.46 eV/Å in r²SCAN on the structure that was relaxed with several. So the defect feels its periodic images strongly there, and the other methods' differences from r²SCAN are less sure.", "The real material's atoms are disordered, which scatters phonons strongly. This ordered model conducts much better, so a defect lowers its conductivity by a larger share.", "The pure crystal's own force constants and scattering rates were calculated once beforehand, in 105 core-hours, which the runs below leave out."]}, "run_times": ["r²SCAN relaxation in VASP, 3 runs (64 to 216 atoms): 456 to 2,463 s each on 32 vCPUs (AMD EPYC, Intel Xeon).", "r²SCAN relaxation in VASP (64 atoms): 115 s on 16 vCPUs (Intel Xeon).", "r²SCAN force constants in VASP, 2 runs (64 atoms): 295 to 1,225 s each on 16 vCPUs (AMD EPYC).", "the change in the force constants, and the supercell's stability, 4 runs: 1 to 3 s each on 4 vCPUs (AMD EPYC, Intel Xeon).", "r²SCAN force constants in VASP, 3 runs (216 atoms): 2,193 to 4,084 s each on 32 vCPUs (AMD EPYC).", "the T-matrix, and the Boltzmann equation in phono3py, 3 runs: 387 to 418 s each on 16 vCPUs (AMD EPYC).", "the scattering's phase shifts, for any resonances, 3 runs: 80 to 116 s each on 16 vCPUs (AMD EPYC).", "HSE06 relaxation in VASP (64 atoms): 570 s on 16 vCPUs (AMD EPYC).", "HSE06 single point, with the orbitals' phases, in VASP (64 atoms): 358 s on 16 vCPUs (Intel Xeon).", "HSE06 force constants in VASP, 3 runs (64 atoms): 1,387 to 2,354 s each on 16 vCPUs (AMD EPYC, Intel Xeon).", "PBEsol relaxation in VASP (64 atoms): 113 s on 16 vCPUs (AMD EPYC).", "PBEsol force constants in VASP (64 atoms): 391 s on 16 vCPUs (AMD EPYC)."]}